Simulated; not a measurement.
{"material": "amorphous Al₅₂Si₃₇Zr₁₁ oxide", "family": "amorphous high-κ oxides", "design": {"base": "Al", "second": "Zr", "second_percent": 11, "third": "Si", "third_percent": 37, "fourth": null, "fourth_percent": 0, "nitrogen": 0}, "nominal_atomic_percent": {"Al": 18.98, "O": 63.5, "Si": 13.5, "Zr": 4.01}, "method": "The learned potential PET-MAD-S 1.6 cooled 6 melts of about 100 atoms (starting temperature 3900 to 4100 K) at 86 to 91 K/ps, with its pressure corrected to DFT's, to 45% of their starting temperature, and then to 300 K in a few ps. r²SCAN+rVV10 then relaxed each glass's atoms and volume at 0 K. Springs kept the hot anions from pairing. So fast a quench leaves more disorder than a real glass has, and the composition may really crystallise or unmix. VASP then calculated the cells in r²SCAN+rVV10 at one k-point, without spin. A cell counts as relaxed if no force is over 0.15 eV/Å. A learned potential proposes how the ions follow a strain or a field, and directions in which it slides are pinned. That can leave one cell's modulus a fifth too high. The moduli are Voigt's averages, an upper bound. Neighbours are counted within 1.32 times the cation's usual distance to its three nearest anions, and their means are over the cations. The mean bond length averages each kind of bond's median. The formation energy is from the elements' crystals and molecules, whose runs had their own cutoff and k-meshes, with no correction. The electrons' responses are plain r²SCAN's. The spectrum is of independent electrons on a finer mesh, with the empty bands raised by HSE06's shift. Tauc's line is fitted where α is 30,000 to 200,000 per cm, and no gap is given where it ends well below the cells' lowest transitions. The index is at 633 nm, from ε∞ in a finite field, with that spectrum's dispersion.", "check_against_measurements": {"summary": "Against measurements on dense films and bulk glasses of oxides and oxynitrides, this method's mean error, and its root-mean-square error in a change, were: density 1% low and 5% (45 cases); Young's modulus 18% low and 21% (29 cases); index 1% high and 3% (34 cases); dielectric constant κ 3% low and 37% (76 cases); Tauc gap 13% low and 23% (31 cases, and 1 with no value). Over amorphous materials of all sorts, they were 1% high and 2% for 50 bond lengths, and 1% high and 13% for 53 coordination numbers. No formation energy or thermal conductivity was compared.", "properties": {"density": {"bar": "met", "least_change_taken_as_resolved": "12%"}, "Young's modulus": {"bar": "missed, with an error in a change of 21% (23% among films), against a bar of 11% and 64% for predicting no change", "least_change_taken_as_resolved": "26%"}, "refractive index": {"bar": "missed, with an error in a change of 4.1% among films, against a bar of 3.5% and 19% for predicting no change", "least_change_taken_as_resolved": "7%"}, "dielectric constant κ": {"bar": "missed, with an error in a change of 37% (45% among films), against a bar of 15% and 90% for predicting no change", "least_change_taken_as_resolved": "57%"}, "Tauc gap": {"bar": "missed, with an error in a change of 23%, against a bar of 9% and 39% for predicting no change", "least_change_taken_as_resolved": "26%"}, "mean bond length": {"bar": "missed, with an error in a change of 2.7% among films, against a bar of 2% and 22% for predicting no change", "least_change_taken_as_resolved": "4%"}, "mean coordination number": {"bar": "missed, with an error in a change of 13% (15% among films), against a bar of 10% and 69% for predicting no change", "least_change_taken_as_resolved": "17%"}}}, "density_g_per_cm3": {"mean": 3.112, "standard_error": 0.049, "cells": 6}, "youngs_modulus_gpa": {"mean": 112.63, "standard_error": 5.748, "cells": 6}, "refractive_index": {"mean": 1.674, "standard_error": 0.009, "cells": 4}, "static_dielectric_constant": {"mean": 8.234, "standard_error": 0.244, "cells": 4}, "tauc_gap_ev": {"mean": 5.779, "standard_error": 0.056, "cells": 4}, "mean_coordination": {"mean": 4.521, "standard_error": 0.061, "cells": 6}, "mean_bond_length_angstrom": {"mean": 1.791, "standard_error": 0.005, "cells": 6}, "formation_energy_ev_per_atom": {"mean": -3.137, "standard_error": 0.006, "cells": 6}, "reuss_lower_bound_on_youngs_modulus_gpa": 103.391, "neighbours": {"Al": {"O": {"number": 4.544, "median_distance_angstrom": 1.807}}, "O": {"Al": {"number": 1.36, "median_distance_angstrom": 1.807}, "Si": {"number": 0.866, "median_distance_angstrom": 1.632}, "Zr": {"number": 0.373, "median_distance_angstrom": 2.104}}, "Si": {"O": {"number": 4.074, "median_distance_angstrom": 1.632}}, "Zr": {"O": {"number": 5.917, "median_distance_angstrom": 2.104}}}, "spectrum": {"note": "Near and below the gap it includes the defect states that so fast a quench leaves.", "photon_energy_ev": [4.8, 5.3, 5.8, 6.3, 6.8, 7.3, 7.8, 8.3, 8.8], "epsilon_2": [0.0, 0.001, 0.017, 0.113, 0.341, 0.737, 1.034, 1.365, 1.461]}, "notes_on_the_results": {"remarks": ["HSE06's highest filled and lowest empty levels at Γ, which may be a defect's, lie 5.28, 5.71, 5.44, 5.77 eV apart in the cells. It puts the six levels on each side of the gap 1.23 eV further apart, on average, than r²SCAN does.", "Tauc's line is fitted to the cells' mean r²SCAN spectrum of independent electrons, raised by that much, where α is 30,000 to 200,000 cm⁻¹. α first reaches 10,000 cm⁻¹ at 6.20 eV and 100,000 cm⁻¹ at 7.10 eV.", "The cells' own indices are 1.673, 1.651, 1.678, 1.693, and those cells' mean density is 3.171 g/cm³."]}, "run_times": ["melt and quench on the learned potential PET-MAD-S 1.6 (with VASP's single points, to correct its pressure), 6 runs (96 to 104 atoms): 5,818 to 6,575 s each on 4 vCPUs (AMD EPYC).", "r²SCAN+rVV10 relaxation in VASP, 6 runs (96 to 104 atoms): 252 to 437 s each on 16 vCPUs (AMD EPYC, Intel Xeon).", "r²SCAN response to a field in VASP, 4 runs (96 to 104 atoms): 1,052 to 1,850 s each on 16 vCPUs (AMD EPYC).", "r²SCAN+rVV10 force constants in VASP, 4 runs (96 to 104 atoms): 416 to 2,084 s each on 16 vCPUs (AMD EPYC).", "r²SCAN+rVV10 elastic constants in VASP, 6 runs (96 to 104 atoms): 586 to 3,967 s each on 16 vCPUs (AMD EPYC).", "HSE06 levels in VASP, 4 runs (96 to 104 atoms): 127 to 161 s each on 16 vCPUs (AMD EPYC).", "r²SCAN optical spectrum in VASP, 4 runs (96 to 104 atoms): 405 to 668 s each on 16 vCPUs (AMD EPYC)."]}